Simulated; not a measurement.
{"formula": "Cu8O7", "space_group": "I-4m2", "property": "a calculation that gave no result", "of": {"calculation": "magnetocrystalline anisotropy", "settings": {"functional": "r2SCAN", "self-consistent": false}}, "method": {"name": "magnetocrystalline anisotropy, for the crystal as relaxed in r²SCAN+U (U = 3 eV on Cu)", "program": "dft"}, "notes": ["The remaining notes are on the crystal's structure and ground state.", "r²SCAN+U can choose the wrong magnetic order, or give one to a crystal that really has none."], "caution": "The crystal's structure or ground state is in some doubt; see the notes after the results.", "structure": {"cell": {"a": 5.762, "c": 10.156}, "sites": [["Cu", "8i", 0.2537, 0, 0.1338], ["Cu", "8i", 0.2533, 0, 0.621], ["O", "2a", 0, 0, 0], ["O", "2b", 0, 0, 0.5], ["O", "2c", 0, 0.5, 0.25], ["O", "4e", 0, 0, 0.2535], ["O", "4f", 0, 0.5, 0.5134]], "relaxed_in": "r²SCAN+U (U = 3 eV on Cu)", "starting_structure": "a calculated one from the Alexandria database"}, "ground_state": {"method": "r²SCAN+U", "program": "dft", "energy_above_hull_meV_per_atom": 98, "magnetic_order": "ferrimagnetic", "kind_of_order_is_decided_in_this_method": false}, "notes_on_the_results": {"notes": ["The anisotropy is not settled, since the spins' response to spin–orbit coupling comes out unstable. An unstable response may be the method's fault, or the calculated collinear order may be no minimum.", "The remaining notes are on the crystal's structure and ground state.", "Another structure of this formula, one from the Materials Project in space group Cm, lies 10 meV per atom below the crystal.", "In its magnetic order, a distortion strains the crystal by up to 2.5% and shifts atoms by up to 0.07 Å, which is averaged out in the structure that is given.", "The crystal comes out as a metal with its U, which suits insulators: a U favours moments, and an order of charges or orbitals that would open a gap can be missed."]}, "run_times": {"this_calculation": ["r²SCAN single point with force-theorem magnetic anisotropy, stopped by an error, 3 runs (15 atoms, 245 k-points, spin-polarised): 2.6 to 3.6 min each on 16 vCPUs (AMD EPYC), summing to 8.9 min."]}}